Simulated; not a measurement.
{"formula": "MgTi8O16", "space_group": "P1", "property": "magnetic ground state among collinear orders", "method": {"name": "r²SCAN+U (U = 1.4 eV on Ti)", "program": "dft", "known_error": "On oxides and halides with a U in our tests, it told rightly whether a magnet has a net moment or is an antiferromagnet in 158 of 184, missed measured ordered moments by 0.3 μB on average, and gave an order to 10 of 11 that really have none. Its competing phases and elements may have used any of our builds. Put on one zero, their energies agreed within 0.13 meV per atom in nine of ten, but about one magnetic run in fifty ended in another state."}, "notes": ["The moments are spins alone, and a site's is that within a sphere whose radius is about 0.4 of its atom's shortest bond.", "A label such as Ti3 counts that element's sites, in the structure's order.", "A U can give moments to a compound with one d electron that really has none, as it does the metal SrVO₃, and VO₂, whose ions really pair."], "caution": "Some of these results are doubtful; see the notes after them.", "values": {"magnetic_order": "ferromagnetic", "kind_of_order_is_decided_in_this_method": false, "net_moment_μB_per_formula_unit": 2.0, "magnetisation_T": 0.086, "site_moments_μB": {"Ti3": 0.04, "Ti4": 0.43, "Ti5": 0.59, "Ti6": 0.04, "Ti8": 0.26}, "list_of_orders": [{"order": "spins opposed in none of the Ti4–Ti5 pairs at 3.01 Å, none of the Ti4–Ti8 pairs at 3.09 Å, none of the Ti5–Ti8 pairs at 3.97 Å, none at 4.08 Å and all of the Ti4–Ti5 pairs at 7.05 Å", "energy_meV_per_magnetic_atom": -0.1}, {"order": "parallel spins", "energy_meV_per_magnetic_atom": 0}, {"order": "spins opposed in none of the Ti4–Ti5 pairs at 3.01 Å, none of the Ti4–Ti8 pairs at 3.09 Å, all of the Ti5–Ti8 pairs at 3.97 Å, none at 4.08 Å and all of the Ti4–Ti5 pairs at 7.05 Å", "energy_meV_per_magnetic_atom": 0.2}, {"order": "spins opposed in all of the Ti4–Ti5 pairs at 3.01 Å, none of the Ti4–Ti8 pairs at 3.09 Å, all of the Ti5–Ti8 pairs at 3.97 Å, all at 4.08 Å and all of the Ti4–Ti5 pairs at 7.05 Å", "energy_meV_per_magnetic_atom": 5.8}]}, "structure": {"cell": {"a": 5.18, "b": 5.609, "c": 9.327, "alpha": 88, "beta": 88.44, "gamma": 88.86}, "sites": [["Mg", "1a", 0.0053, 0.0032, -0.003], ["Ti", "1a", 0.1546, 0.695, 0.7562], ["Ti", "1a", 0.1611, 0.2163, 0.536], ["Ti", "1a", 0.398, 0.7384, 0.2684], ["Ti", "1a", 0.4486, 0.2617, 0.0321], ["Ti", "1a", 0.6375, 0.0108, 0.7685], ["Ti", "1a", 0.6467, 0.5223, 0.5282], ["Ti", "1a", 0.8928, 0.0298, 0.2945], ["Ti", "1a", 0.907, 0.5045, 0.0349], ["O", "1a", 0.0818, 0.7636, 0.1624], ["O", "1a", 0.0813, 0.2434, 0.138], ["O", "1a", 0.2189, 0.9871, 0.3895], ["O", "1a", 0.2422, 0.4882, 0.9108], ["O", "1a", 0.3419, 0.9946, 0.895], ["O", "1a", 0.3486, 0.4935, 0.4079], ["O", "1a", 0.4783, 0.2472, 0.6262], ["O", "1a", 0.4831, 0.7322, 0.6649], ["O", "1a", 0.5822, 0.5392, 0.1369], ["O", "1a", 0.5996, 0.0233, 0.1682], ["O", "1a", 0.7159, 0.7797, 0.3932], ["O", "1a", 0.7649, 0.2592, 0.914], ["O", "1a", 0.8534, 0.7585, 0.8888], ["O", "1a", 0.8461, 0.2798, 0.416], ["O", "1a", 0.9845, 0.5012, 0.6321], ["O", "1a", 0.9983, 0.0012, 0.665]], "relaxed_in": "r²SCAN+U (U = 1.4 eV on Ti)", "starting_structure": "a calculated one from the Materials Project"}, "ground_state": {"method": "r²SCAN+U", "program": "dft", "energy_above_hull_meV_per_atom": 56}, "notes_on_the_results": {"notes": ["By their coarse meshes of k-points, the list's energies can be several meV off.", "The magnetic order is undecided, since the lowest states are too close to rank with confidence. One of them has opposed spins and no net moment, and the values are for another. The pairs that O bridges at over 140° are Ti–O–Ti at 3.97 Å (156°) and 4.08 Å (174°).", "This is the lowest state found from 31 collinear starts. The list's distances and energies, per magnetic atom, are from rougher runs with fewer k-points, on the structure relaxed from parallel spins. With the full k-points, and relaxed only where that promised a gain, the best other state lies 0.1 meV per magnetic atom higher. In the rougher runs, an opposed order at +1.7 meV per magnetic atom has a gap in r²SCAN+U that is 0.24 eV wider than parallel spins'. The list leaves out further states, from +0.3 up. The atoms that count as magnetic here are 1/4 of the Ti.", "The electrons with a U may settle in several states, and this is the lowest that a search found in this cell."]}}